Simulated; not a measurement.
{"formula": "Mg4TiN4", "space_group": "P-1", "property": "Seebeck coefficient against doping and temperature", "of": {"carriers": "electrons"}, "method": {"name": "Boltzmann equation at a constant relaxation time, on HSE06's bands with spin–orbit coupling, as our own script fitted them to its levels and r²SCAN's", "program": "The DFT code and BoltzTraP2 26.3.1"}, "notes": ["BoltzTraP2 interpolated the bands from 448 k-points that symmetry leaves distinct, and misses further points near the edges by about 1 meV.", "Each mass is that of one parabolic band with as many electrons and the same conductivity or Seebeck coefficient.", "The values without an axis are for grains of all orientations side by side. In so low a symmetry the axes are the conductivity's principal ones, which are found anew at each doping and temperature.", "While one sign of carrier conducts, the coefficient depends on how the relaxation time changes with energy, and not on its length. The second set of values has scattering in proportion to the density of states, which in doped crystals missed measurements by more, nearly always falling short, and sometimes had the wrong sign.", "The highest power factor is sought among the dopings of 10¹⁷ to 10²¹ per cm³ that give the coefficient the carriers' own sign, and leave the Fermi level within 0.5 eV of the gap.", "Doping only moves the Fermi level in the static crystal's bands, which is crude at 10²¹ per cm³. Phonon drag and polarons are left out, and whether the crystal can be so doped or so heated isn't calculated.", "The remaining notes are on the crystal's structure and ground state.", "The gap in r²SCAN is typically 20 to 30% too narrow, by our tests."], "caution": "Some of these results are doubtful; see the notes after them.", "values": {"net_doping_per_cm3": [1e+18, 1e+19, 1e+20, 1e+21], "seebeck_coefficient_microvolt_per_K": {"300 K": [-398, -208, -67, null], "600 K": [-490, -294, -122, null], "900 K": [-544, -348, -165, null]}, "seebeck_coefficient_with_scattering_by_density_of_states_microvolt_per_K": {"300 K": [-348, -164, -39, null], "600 K": [-437, -244, -79, null], "900 K": [-488, -292, -113, null]}, "seebeck_coefficient_by_axis_microvolt_per_K": {"best conducting": {"300 K": [-399, -209, -68, null], "600 K": [-491, -296, -124, null], "900 K": [-547, -350, -168, null]}, "second": {"300 K": [-398, -208, -66, null], "600 K": [-489, -294, -122, null], "900 K": [-544, -347, -165, null]}, "third": {"300 K": [-398, -208, -65, null], "600 K": [-488, -292, -119, null], "900 K": [-539, -342, -157, null]}}, "conductivity_over_relaxation_time_1e18_per_ohm_m_s": {"300 K": [0.061, 0.6, 5.6, null], "600 K": [0.058, 0.58, 5.4, null], "900 K": [0.055, 0.55, 5.2, null]}, "conductivity_over_relaxation_time_by_axis_1e18_per_ohm_m_s": {"best conducting": {"300 K": [0.08, 0.8, 7.5, null], "600 K": [0.077, 0.77, 7.3, null], "900 K": [0.074, 0.73, 7.0, null]}, "second": {"300 K": [0.068, 0.68, 6.3, null], "600 K": [0.065, 0.64, 6.0, null], "900 K": [0.061, 0.61, 5.8, null]}, "third": {"300 K": [0.034, 0.34, 3.1, null], "600 K": [0.032, 0.32, 3.0, null], "900 K": [0.03, 0.3, 2.8, null]}}, "fermi_level_above_the_conduction_band_bottom_eV": {"300 K": [-0.05, 0.01, 0.15, null], "600 K": [-0.17, -0.04, 0.14, null], "900 K": [-0.3, -0.12, 0.11, null]}, "conductivity_mass_in_electron_masses": {"300 K": [0.46, 0.47, 0.5, null], "600 K": [0.49, 0.49, 0.52, null], "900 K": [0.51, 0.52, 0.54, null]}, "seebeck_mass_in_electron_masses": {"300 K": [0.48, 0.48, 0.49, null], "600 K": [0.49, 0.49, 0.5, null], "900 K": [0.49, 0.5, 0.5, null]}, "highest_power_factor_over_relaxation_time_1e10_W_per_m_K2_s": {"300 K": 3.0, "600 K": 8.2, "900 K": 14}, "doping_at_that_power_factor_per_cm3": {"300 K": 3e+19, "600 K": 8e+19, "900 K": 1e+20}, "seebeck_coefficient_at_that_power_factor_microvolt_per_K": {"300 K": -131, "600 K": -137, "900 K": -141}, "gap_of_these_bands_eV": 2.78}, "structure": {"cell": {"a": 5.424, "b": 5.443, "c": 8.218, "alpha": 70.68, "beta": 83.59, "gamma": 68.87}, "sites": [["Mg", "2i", 0.2267, 0.3235, 0.2957], ["Mg", "2i", 0.2366, 0.5549, 0.9259], ["Mg", "2i", 0.242, 0.9793, 0.0867], ["Mg", "2i", 0.2548, 0.7401, 0.5028], ["Ti", "2i", 0.2222, 0.1072, 0.7301], ["N", "2i", 0.0063, 0.9148, 0.696], ["N", "2i", 0.01, 0.309, 0.8792], ["N", "2i", 0.3404, 0.3196, 0.5267], ["N", "2i", 0.4929, 0.8088, 0.8915]], "relaxed_in": "r²SCAN", "starting_structure": "a calculated one from the Materials Project"}, "ground_state": {"method": "r²SCAN", "program": "dft", "energy_above_hull_meV_per_atom": 34, "magnetic_order": "none"}, "notes_on_the_results": {"notes": ["The bands are r²SCAN's, corrected by a fit to HSE06's own levels at 40 k-points. Near the edges the fit misses a point that is left out of it by about 5 meV, on average.", "The bands have a gap of 2.78 eV, against a gap of 2.23 eV in r²SCAN with spin–orbit coupling.", "Within 0.3 eV of their bottom, the conduction bands have minima at Γ (one valley).", "A null Seebeck coefficient at one doping is where the Fermi level would lie over 0.5 eV beyond the gap, which wasn't calculated."], "on_the_method": {"known_error": "In our only tests with gaps over 1 eV in r²SCAN, on three oxides and TiCoSb, whose gaps reach 2.2 eV, it fell short of all 14 measured coefficients, typically by a third."}}, "run_times": {"this_property": ["r²SCAN+SOC single point with band energies, 8 runs (18 atoms, 60 k-points): from 16 s (bands at 10 k-points) to 38 s (bands at 99 k-points) on 16 vCPUs (AMD EPYC), summing to 3.6 min.", "Gaussian-process model of a hybrid's correction to the bands, 3 runs: 2 to 4 s each on 4 vCPUs, summing to 8 s.", "HSE06+SOC single point with band energies, 2 runs (18 atoms, 18 k-points, light settings): 1.8 min (bands at 12 k-points) and 2.9 min (bands at 18 k-points) on 16 vCPUs (AMD EPYC).", "BoltzTraP2, band interpolation and Boltzmann transport (18 atoms, 10 bands, 448 irreducible k-points): 12 s on 4 vCPUs (Intel Xeon).", "BoltzTraP2, band interpolation and search for valleys (18 atoms, 10 bands, 448 irreducible k-points): 6 s on 4 vCPUs (Intel Xeon).", "Together these used 2.2 vCPU-hours."]}}